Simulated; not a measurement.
{"title": "A matched pair for the selective deposition of HfO₂: HfCp(NMe₂)₃, with EtSH as the inhibitor, on W(110) and on SiO₂", "precursor": "HfCp(NMe₂)₃ [(cyclopentadienyl)tris(dimethylamido)hafnium]", "inhibitor": "EtSH [ethanethiol]", "co-reactant": "H₂O [water]", "series": ["Selective deposition: HfCp(NMe₂)₃ [(cyclopentadienyl)tris(dimethylamido)hafnium], after each inhibitor, on two surfaces. The first is bare W(110), and the second is amorphous SiO₂ with 4.1 OH per nm²"], "method": "Plane-wave PAW DFT, on periodic slabs. Learned potentials quenched any glass and proposed the poses and paths, and r²SCAN+rVV10 refined the lowest, so it gives the structures, bond lengths and charges. The other functionals' energies are single points on those structures, with hybrids only where the slab has a gap. A lower pose or path may exist, and only a few sorts of first reaction were searched. On a layer those were up to three sorts at what is left of the surface, and one attack on the inhibitor.", "known_errors": "Such calculations failed our test of whether they predict a measured selectivity. A kinetic rule, which we fixed beforehand, turned their energies into a call of growth on one surface, on the other, or with no selectivity. It was right for 22 of 50 published cases (44%), where always saying “no selectivity” is right for 25. Of the 25 selective cases it got 6 and had 3 backwards, and it called 9 of the other 25 selective. Where all the functionals agreed it was right for 19 of 38. On 24 further cases it got 11, as does that same guess. This tests the slabs, the energies and that rule together, and says nothing of any one energy's accuracy. The simpler comparisons of rates that are given here weren't tested themselves, and neither they nor the methods' agreement should be read as a forecast of whether or where a film grows. Each surface is one small, ideal patch, which is taken to stay as it is. A rate is that of the most reactive site that was found, however scarce, so a face with few such sites can seem as reactive as one with many. Steps, grain boundaries, dirt, later reactions, the precursor's decomposition in the gas and the growth of nuclei are left out, so a ratio of first steps' rates isn't a film's selectivity. This method's transition states missed our check against measurements: r²SCAN+rVV10 put 18 of 19, mostly of small molecules on silicon and metals, lower against the gas than experiments do, and was off by 0.38 eV on average (76% of their mean size, or 3.7 decades in a rate at 250 °C), and rev-vdW-DF2 by 0.30 eV (59%). A second check judged r²SCAN+rVV10's mean errors by pass marks that we fixed beforehand. Its measurements are mostly of small molecules, and its desorptions mostly of weakly bound ones, near 200 K. The 55 free-energy barriers to desorption from metals were 22% off, mostly too high, which passes, but is no better than guessing one value for all (rev-vdW-DF2 was 30% off, mostly too low, and misses). Without Au and Ag r²SCAN+rVV10's error is 32%, which would miss. The 31 on bare oxides and graphite were 18% off, which passes (rev-vdW-DF2 was 29% off, and misses). The 20 prefactors of desorption were 1.5 decades off, mostly too high, which only just passes, but is no better than guessing one value for all. The 16 free-energy barriers to a first reaction on metals were 26% off, mostly too low, which misses (rev-vdW-DF2 was 26% off, mostly too low, and misses). The 14 free-energy barriers to a layer's decomposition on metals were 51% off, mostly too high, which misses, and is no better than guessing one value for all (rev-vdW-DF2 was 50% off, and misses). The worst was four times too high, in a perfect layer that left its fragments no free site, and 3 more layers gave no value. The 10 chances that a precursor reacts at a collision were 4.2 decades off, too high in 8, which misses, and is no better than guessing one value for all (rev-vdW-DF2 was 4.0 decades off, too high in 8, and misses). About half of those references are our estimates from the dose that saturates a face, whereas the calculation is for its best site. The 12 chances that H₂ or CH₄ reacts at a collision with a metal were 1.6 decades off, too high in 12, which passes (rev-vdW-DF2 was 1.0 decades off, too high in 10, and passes). The 43 full layers' densities were 27% off, which misses. On metals the outcome was right for 42 of 43 molecules that react on heating, and 18 of 27 that leave whole, which misses. Another 5 of its slowest cases hadn't ended. No rate was checked for a precursor of Mo, Ru or Hf, on a native oxide, or for any precursor on a layer. The SiO₂ slab isn't in its lowest form. The values here count from the slab as it was prepared, unless they say otherwise.", "definitions": "Energies are electronic ones, in eV, with no zero-point term. A binding energy, a top and a reaction energy count from the surface and the molecule apart, and are negative where they lie lower. A reaction's top is its highest saddle, or what stands in for one, and its products may lie higher still. Its barrier is that top above the whole molecule's bound state, as it's given. No barrier was searched between that state and the gas or a path's start, so the desorption barrier is taken as the binding's size. A reaction's values are those of the site where its path was followed, and its product may lie lower at another. A table of the fastest reaction's rates takes each method's own fastest at each temperature. But on a layer each reaction's way in from the gas was followed too, and gives the top where it's the harder step. A layer's loss counts from the intact layer, with any co-reactant apart. It's that of one of the better-held molecules, so a weaker one may go sooner, and the last ones later. A method that has no value for it is given r²SCAN+rVV10's in the fates. Those and the uptakes are a freshly dosed layer's, before any co-reactant. A star marks what is bound to the surface, and ·H a molecule or ligand that has taken up a hydrogen.", "rates": {"about": "Rates are by transition-state theory, from each named method's energies on r²SCAN+rVV10's structures, with a value for each temperature. The spread is the range of the methods' logarithms. rev-vdW-DF2 and optB88-vdW are close kin, so their agreement shows little. Gases are ideal, with their translation, rigid rotation, symmetry number and spin. Calculated vibrations are r²SCAN+rVV10's harmonic ones, of the whole molecule and of the surface's light atoms that it engages. A small imaginary one counts as real, and any under 50 cm⁻¹ is raised to that. Estimated vibrations come from a rule of ours, which turns a gas's rigid motions into soft vibrations and is fitted to calculated ones, so their prefactors are only typical ones. On 919 calculated states, most of them outside that fit, it misses the free energy's thermal part by 12% on average (about 13-fold in a rate at 280 °C), and by far more with bulky ligands, so it's shifted to match a like calculated state where there is one. For a bulky precursor that is bonded or reacting on an insulator's layer, that shift instead comes from fits of ours to how tightly its structure is held, made on about 4,000 calculated states. With each face left out in turn, they miss those states' thermal part by 5% on average (about threefold in a rate at 250 °C). They're less sure in the most crowded states, and at a top that is no saddle. On a conductor's layer the same fits are used, and are less sure, since they were made on insulators. They're corrected there by half of their mean miss on the clean face, for that precursor or else for others. Every site is taken to cover 0.2 nm², to match the calculated one, to ignore its neighbours and to trap each molecule that strikes it while it's empty. Desorption follows from that by detailed balance. “At once” marks a constant over kT/h, about 10¹³ s⁻¹, where this theory fails and no spread is given. A reaction's rate is how fast an unreacted site is converted for good, if that were its only reaction. A product can fall back until its by-product leaves, or until a further step uses it up, which is assumed to take a second. Only the time that a site spends unreacted is counted, so a rate can exceed that step's. A reaction with no barrier, whose product lies below the bound molecule, is taken straight from the gas, with no wait as that molecule, so its rate is an upper limit. A layer's group that leaves as a molecule counts as lost only once it's in the gas. An H atom that splits off an arriving molecule on a metal is assumed not to return. The rate includes the wait for a molecule, so it can't exceed the collisions, and methods that all reach that limit may still differ on the barrier. Tunnelling, other conformers and a weakly bound molecule's free gliding are left out, so the spread isn't the whole error. These are single steps on an ideal face, and not rates of growth.", "celsius": [150, 250, 350], "pressures_Pa": {"precursor": 10, "inhibitor": 100, "co-reactant": 100}}, "surfaces": {"W(110)": {"is": "bare W(110)", "work_function_eV": {"r²SCAN+rVV10": 4.99}}, "SiO₂": {"is": "amorphous SiO₂ with 4.1 OH per nm²", "note": "This is one patch of 1.5 nm² of one glass, whose sites differ from each other and from other patches'. It has strained small rings, and hollows about 5 Å deep.", "slab's_band_edges_from_the_vacuum_eV": {"r²SCAN+rVV10": {"highest_filled": -8.15, "lowest_empty": -1.93}, "HSE06-D3(BJ)": {"highest_filled": -9.09, "lowest_empty": -1.75}}}}, "precursor_on_the_clean_surfaces": {"W(110)": {"cell": "1.13 nm², 64 atoms before the gas, 3×3 k-points and 510 eV", "doubts": ["Some of these results are doubtful; see the notes after them."], "whole_molecule": {"held_by": "3 bonds between its Hf and the face's W, 7 bonds between its C and the face's W and 2 bonds between its N and the face's W", "shortest_distances_Å": {"its Hf to the face's W": 2.91, "its C to the face's W": 2.22, "its N to the face's W": 2.3}, "its_most_stretched_bond": "Hf–C, by 90%", "bader_charge_of_the_bound_molecule_e": -1.34, "binding_energy_eV": {"r²SCAN+rVV10": -4.46, "rev-vdW-DF2": -3.85, "optB88-vdW": -3.6, "spread": "0.86 eV (19%)"}, "vibrations": "calculated", "desorption": {"log10_prefactor_per_second_at_250_C": 22.3, "log10_rate_constant_per_second": {"r²SCAN+rVV10": [-31.5, -21.2, -14.2], "rev-vdW-DF2": [-24.2, -15.3, -9.3], "optB88-vdW": [-21.2, -12.9, -7.2], "spread": [10.3, 8.3, 7.0]}}}, "fastest_reaction_by_r²SCAN+rVV10_at_250_C": {"equation": "HfCp(NMe₂)₃ → C₁₁H₂₂HfN₃* + H*, by C–H scission", "doubts": ["Its top is the highest structure on the lowest way through all that DFT's search calculated, and may be no true saddle.", "Some of these results are doubtful; see the notes after them."], "sort": "scission of one of its C–H bonds", "lengths_at_its_top_Å": {"C–H, parting": 1.48}, "bader_charge_of_the_gas's_atoms_at_its_end_e": -2.16, "barrier_eV": {"r²SCAN+rVV10": 0.51, "rev-vdW-DF2": 0.52, "optB88-vdW": 0.62, "spread": "0.11 eV (22%)"}, "vibrations": "calculated", "log10_prefactor_per_second_at_250_C": 12.9, "notes_on_the_results": {"doubts": ["An approximate top stands in for its transition state, so its rate is rough.", "On its path the molecule comes near its periodic image, so the values include that contact."]}}, "log10_rate_of_the_fastest_reaction_per_site_per_second": {"r²SCAN+rVV10": [4.1, 4.1, 4.0], "rev-vdW-DF2": [4.1, 4.1, 4.0], "optB88-vdW": [4.1, 4.1, 4.0], "spread": [0.0, 0.0, 0.0]}, "other_reactions": [{"equation": "HfCp(NMe₂)₃ → Hf(C₅H₅)(NMe₂)₂* + NMe₂*", "doubts": ["Some of these results are doubtful; see the notes after them."], "notes_on_the_results": {"doubts": ["On its path the molecule comes near its periodic image, so the values include that contact.", "Its reaction energy is that of a lower form of the product, to which no way was calculated."]}}, {"equation": "HfCp(NMe₂)₃ → Hf(NMe₂)₃* + C₅H₅*", "no_result": "DFT followed it, but its top, its product or its rate was unsound, so its values are left out. As calculated it wasn't clearly faster than those that are given, though it might be."}], "notes_on_the_results": {"doubts": ["The bound molecule comes within 2.2 Å of its periodic image, so its energy includes that contact.", "The bound molecule has a bond far longer than in the gas (Hf–C, by 90%), so it's only loosely called whole. Its binding, and the barriers that count from it, are those of a molecule that has already opened or partly come apart."]}}, "SiO₂": {"cell": "1.45 nm², 101 atoms before the gas, 1×1 k-points and 540 eV", "doubts": ["Some of these results are doubtful; see the notes after them."], "whole_molecule": {"held_by": "1 hydrogen bond between its N and the face's H", "shortest_distances_Å": {"its N to the face's H": 1.6}, "its_most_stretched_bond": "Hf–N, by 5%", "bader_charge_of_the_bound_molecule_e": 0.15, "binding_energy_eV": {"r²SCAN+rVV10": -1.3, "rev-vdW-DF2": -1.15, "optB88-vdW": -1.51, "HSE06-D3(BJ)": -1.37, "ωB97M-V": -1.32, "spread": "0.36 eV (28%)"}, "vibrations": "calculated", "desorption": {"log10_prefactor_per_second_at_250_C": 20.6, "log10_rate_constant_per_second": {"r²SCAN+rVV10": [6.2, 9.0, 10.9], "rev-vdW-DF2": [8.0, 10.4, 12.0], "optB88-vdW": [3.7, 6.9, 9.1], "HSE06-D3(BJ)": [5.4, 8.3, 10.3], "ωB97M-V": [6.0, 8.8, 10.7], "spread": [4.3, 3.5, 2.9]}}}, "fastest_reaction_by_r²SCAN+rVV10_at_250_C": {"equation": "O–H* + HfCp(NMe₂)₃ → O–Hf(C₅H₅)(NMe₂)₂* + HNMe₂", "sort": "exchange of its NMe₂ with the face's O–H", "lengths_at_its_top_Å": {"O–H, parting": 1.85, "H–N, forming": 1.02, "Hf–O, forming": 2.92}, "barrier_eV": "Its top lies below the bound state that is given.", "reaction_energy_with_the_by_product_in_the_gas_eV": {"r²SCAN+rVV10": -1.74, "rev-vdW-DF2": -1.66, "optB88-vdW": -1.95, "HSE06-D3(BJ)": -1.9, "ωB97M-V": -1.85, "spread": "0.29 eV (17%)"}, "desorption_barrier_of_the_by_product_eV": {"r²SCAN+rVV10": 0.58, "rev-vdW-DF2": 0.46, "optB88-vdW": 0.57, "HSE06-D3(BJ)": 0.44, "ωB97M-V": 0.62, "spread": "0.18 eV (31%)"}, "vibrations": "calculated"}, "log10_rate_of_the_fastest_reaction_per_site_per_second": {"r²SCAN+rVV10": [4.1, 4.1, 4.0], "rev-vdW-DF2": [4.1, 4.1, 4.0], "optB88-vdW": [4.1, 4.1, 4.0], "HSE06-D3(BJ)": [4.1, 4.1, 4.0], "ωB97M-V": [4.1, 4.1, 4.0], "spread": [0.0, 0.0, 0.0]}, "other_reactions": [{"equation": "O–H* + HfCp(NMe₂)₃ → O–Hf(NMe₂)₃* + CpH", "doubts": ["Some of these results are doubtful; see the notes after them."], "r²SCAN+rVV10": {"reaction_energy_with_the_by_product_in_the_gas_eV": -0.67}, "notes_on_the_results": {"doubts": ["Another proposed path, which might be lower, came to nothing in DFT."]}}], "notes_on_the_results": {"doubts": ["One of its paths starts from a minimum at about -1.8 eV in r²SCAN+rVV10, which lies below the bound molecule but wasn't counted as whole. A molecule that settles there is held more firmly, and may face higher barriers, than is given."]}}}, "inhibitor_on_the_clean_surfaces": {"W(110)": {"cell": "1.13 nm², 64 atoms before the gas, 3×3 k-points and 510 eV", "whole_molecule": {"held_by": "2 bonds between its S and the face's W", "shortest_distances_Å": {"its S to the face's W": 2.42}, "bader_charge_of_the_bound_molecule_e": -0.2, "binding_energy_eV": {"r²SCAN+rVV10": -2.02, "rev-vdW-DF2": -1.74, "optB88-vdW": -1.67, "spread": "0.35 eV (17%)"}, "vibrations": "calculated", "desorption": {"log10_prefactor_per_second_at_250_C": 17.5, "log10_rate_constant_per_second": {"r²SCAN+rVV10": [-5.5, -1.1, 1.9], "rev-vdW-DF2": [-2.2, 1.6, 4.1], "optB88-vdW": [-1.3, 2.3, 4.7], "spread": [4.2, 3.4, 2.8]}}}, "fastest_reaction_by_r²SCAN+rVV10_at_250_C": {"equation": "EtSH → SEt* + H*, by S–H scission", "doubts": ["Some of these results are doubtful; see the notes after them."], "sort": "scission of its S–H bond", "bader_charge_of_the_gas's_atoms_at_its_end_e": -1.07, "vibrations": "calculated", "notes_on_the_results": {"doubts": ["No barrier was found on the path to its product, so its rate is an upper limit."]}}, "log10_rate_of_the_fastest_reaction_per_site_per_second": {"r²SCAN+rVV10": [5.5, 5.5, 5.4], "rev-vdW-DF2": [5.5, 5.5, 5.4], "optB88-vdW": [5.5, 5.5, 5.4], "spread": [0.0, 0.0, 0.0]}, "other_reactions": [{"equation": "EtSH → C₂H₅S* + H*, by C–H scission"}]}, "SiO₂": {"cell": "1.45 nm², 101 atoms before the gas, 1×1 k-points and 540 eV", "whole_molecule": {"held_by": "2 hydrogen bonds between its S and the face's H", "shortest_distances_Å": {"its S to the face's H": 2.38}, "bader_charge_of_the_bound_molecule_e": 0.08, "binding_energy_eV": {"r²SCAN+rVV10": -0.8, "rev-vdW-DF2": -0.8, "optB88-vdW": -0.97, "HSE06-D3(BJ)": -0.91, "ωB97M-V": -0.79, "spread": "0.18 eV (22%)"}, "vibrations": "calculated", "desorption": {"log10_prefactor_per_second_at_250_C": 16.1, "log10_rate_constant_per_second": {"r²SCAN+rVV10": [7.9, 9.5, 10.5], "rev-vdW-DF2": [8.0, 9.5, 10.6], "optB88-vdW": [5.9, 7.9, 9.2], "HSE06-D3(BJ)": [6.6, 8.5, 9.7], "ωB97M-V": [8.0, 9.6, 10.6], "spread": [2.1, 1.7, 1.4]}}}, "fastest_reaction_by_r²SCAN+rVV10_at_250_C": {"equation": "OH* + EtSH → SEt* + H₂O", "sort": "condensation of its S–H with the face's O–H group", "lengths_at_its_top_Å": {"S–H, parting": 2.23, "Si–O, parting": 1.98, "H–O, forming": 0.97, "Si–S, forming": 2.25}, "barrier_eV": {"r²SCAN+rVV10": 1.72, "rev-vdW-DF2": 1.71, "optB88-vdW": 1.75, "HSE06-D3(BJ)": 1.76, "ωB97M-V": 1.83, "spread": "0.12 eV (7%)"}, "reaction_energy_with_the_by_product_in_the_gas_eV": {"r²SCAN+rVV10": 0.5, "rev-vdW-DF2": 0.47, "optB88-vdW": 0.36, "HSE06-D3(BJ)": 0.39, "ωB97M-V": 0.46, "spread": "0.14 eV (28%)"}, "desorption_barrier_of_the_by_product_eV": {"r²SCAN+rVV10": 0.2, "rev-vdW-DF2": 0.06, "optB88-vdW": 0.13, "HSE06-D3(BJ)": 0.06, "ωB97M-V": 0.17, "spread": "0.14 eV (70%)"}, "vibrations": "calculated", "log10_prefactor_per_second_at_250_C": 11.4}, "log10_rate_of_the_fastest_reaction_per_site_per_second": {"r²SCAN+rVV10": [-12.1, -9.7, -8.0], "rev-vdW-DF2": [-12.0, -9.6, -8.0], "optB88-vdW": [-10.6, -8.3, -6.9], "HSE06-D3(BJ)": [-11.3, -9.0, -7.5], "ωB97M-V": [-13.4, -10.7, -8.9], "spread": [2.8, 2.4, 2.0]}, "other_reactions": [{"equation": "EtSH → SEt* + H*, by S–H scission, opening one of the face's Si–O bonds", "notes_on_the_results": {"doubts": ["At 250 °C its product mostly falls back.", "A path with a saddle 0.22 eV lower was passed over, for its poorer product or its other stages."]}}]}}, "inhibitor_layers": {"W(110)": {"form": "a layer of C₂H₅S from EtSH, held by S–W bonds (EtSH → C₂H₅S* + ½ H₂)", "height_Å": 5.5, "bonds_to_the_face": {"S–W": {"for_each_molecule": 2.7, "mean_Å": 2.49}}, "share_of_the_face_hidden_from_above": 0.99, "widest_opening_from_above_Å": 0.3, "widest_opening_with_one_missing_Å": 3.2, "energy_of_adding_the_first_eV": {"r²SCAN+rVV10": -2.71, "rev-vdW-DF2": -2.48, "optB88-vdW": -2.44, "spread": "0.27 eV (10%)"}, "loss_by_heat": {"equation": "C₂H₅S* → C₂H₅* + S*", "doubts": ["Some of these results are doubtful; see the notes after them."], "top_eV": {"r²SCAN+rVV10": 0.48, "rev-vdW-DF2": 0.55, "optB88-vdW": 0.65, "spread": "0.17 eV (35%)"}, "reaction_energy_eV": {"r²SCAN+rVV10": -0.42, "rev-vdW-DF2": -0.27, "optB88-vdW": -0.22, "spread": "0.20 eV (48%)"}, "vibrations": "calculated and estimated", "log10_rate_of_crossing_its_top_per_molecule_per_second": {"r²SCAN+rVV10": [7.6, 8.7, 9.4], "rev-vdW-DF2": [6.9, 8.0, 8.8], "optB88-vdW": [5.7, 7.1, 8.0], "spread": [1.9, 1.6, 1.4]}, "notes_on_the_results": {"doubts": ["By r²SCAN+rVV10 at 250 °C its product mostly falls back, so its rate of crossing is an upper limit on its decomposing by this path.", "In C₂H₅S* → C₂H₅* + S* nothing was followed to the gas. Its products lie where the path ended, which may be far above their lowest places. So the molecule may decompose nearly as fast as it crosses that top.", "The layer is crowded, in that its weakest molecule gains 0.4 eV less than a lone one in r²SCAN+rVV10. Any one molecule's loss can relieve that, so a fast loss may only thin the layer."]}}, "loss_by_H₂O": {"equation": "C₂H₅S* + H₂O → EtSH + OH*", "doubts": ["Some of these results are doubtful; see the notes after them."], "top_eV": {"r²SCAN+rVV10": 0.28, "rev-vdW-DF2": 0.42, "optB88-vdW": 0.38, "spread": "0.14 eV (50%)"}, "note": "In r²SCAN+rVV10 its top is crossed far faster than this, and the rate is set by the escape of what leaves.", "reaction_energy_with_the_by_product_adsorbed_eV": {"r²SCAN+rVV10": 0.07, "rev-vdW-DF2": 0.23, "optB88-vdW": 0.17, "spread": "0.16 eV"}, "reaction_energy_with_the_by_product_in_the_gas_eV": {"r²SCAN+rVV10": 1.47, "rev-vdW-DF2": 1.46, "optB88-vdW": 1.43, "spread": "0.04 eV (3%)"}, "vibrations": "calculated", "log10_rate_per_molecule_per_second": {"r²SCAN+rVV10": [-10.2, -7.0, -4.9], "rev-vdW-DF2": [-10.0, -6.9, -4.8], "optB88-vdW": [-9.7, -6.6, -4.6], "spread": [0.5, 0.4, 0.3]}, "notes_on_the_results": {"doubts": ["The layer is crowded, in that its weakest molecule gains 0.4 eV less than a lone one in r²SCAN+rVV10. Any one molecule's loss can relieve that, so a fast loss may only thin the layer."]}}}, "SiO₂": {"no_layer": "No layer was built, since by r²SCAN+rVV10 the whole molecule leaves within a second even at 100 °C, and no reaction that was found would leave a lasting product within an hour at 1 kPa and up to 400 °C."}}, "precursor_on_a_full_layer": {"W(110)": {"note": "These take the layer as given, though r²SCAN+rVV10 doesn't show it to stay at 150 or 250 or 350 °C.", "cell": "1.48 nm², with 156 atoms in the slab and its layer, 2×2 k-points and a cutoff of 510 eV", "not_searched": ["The clean face's reaction HfCp(NMe₂)₃ → Hf(NMe₂)₃* + C₅H₅* wasn't searched here."], "whole_molecule": {"held_by": "no bond or hydrogen bond, going by distances", "shortest_distances_Å": {"its H to an inhibitor's H": 2.18}, "height_of_its_Hf_above_the_undisturbed_layer's_highest_heavy_atom_Å": 4.0, "bader_charge_of_the_bound_molecule_e": 0.01, "binding_energy_eV": {"r²SCAN+rVV10": -0.57, "rev-vdW-DF2": -0.47, "optB88-vdW": -0.74, "spread": "0.27 eV (47%)"}, "vibrations": "estimated", "desorption": {"log10_rate_constant_per_second": {"r²SCAN+rVV10": ["at once", "at once", "at once"], "rev-vdW-DF2": ["at once", "at once", "at once"], "optB88-vdW": [11.6, "at once", "at once"]}}}, "fastest_reaction_by_r²SCAN+rVV10_at_250_C": {"equation": "HfCp(NMe₂)₃ → C₁₁H₂₂HfN₃* + H*, by C–H scission", "doubts": ["Some of these results are doubtful; see the notes after them."], "sort": "scission of one of its C–H bonds", "lengths_at_its_top_Å": {"C–H, parting": 1.79}, "barrier_eV": {"r²SCAN+rVV10": 2.8, "rev-vdW-DF2": 3.03, "optB88-vdW": 3.11, "spread": "0.31 eV (11%)"}, "top_eV": {"r²SCAN+rVV10": 2.22, "rev-vdW-DF2": 2.56, "optB88-vdW": 2.37, "spread": "0.34 eV (15%)"}, "reaction_energy_eV": {"r²SCAN+rVV10": 0.48, "rev-vdW-DF2": 0.74, "optB88-vdW": 0.57, "spread": "0.26 eV (54%)"}, "vibrations": "estimated", "log10_prefactor_per_second_at_250_C": 11.0, "notes_on_the_results": {"doubts": ["Its saddle wasn't followed down to the reactants and the products.", "Its product has a HfC₁₁H₂₂N₃ with no bond to the face or the layer. Whether that would stay wasn't calculated."]}}, "log10_rate_of_the_fastest_reaction_per_site_per_second": {"r²SCAN+rVV10": [-29.2, -24.4, -21.2], "rev-vdW-DF2": [-33.2, -27.7, -23.9], "optB88-vdW": [-30.9, -25.8, -22.3], "spread": [4.0, 3.3, 2.7]}}}, "precursor_on_a_layer_with_one_molecule_missing": {"W(110)": {"note": "These take the layer as given, though r²SCAN+rVV10 doesn't show it to stay at 150 or 250 or 350 °C.", "cell": "1.48 nm², with 148 atoms in the slab and its layer, 2×2 k-points and a cutoff of 510 eV", "not_searched": ["The clean face's reaction HfCp(NMe₂)₃ → Hf(NMe₂)₃* + C₅H₅* wasn't searched here."], "whole_molecule": {"held_by": "no bond or hydrogen bond, going by distances", "shortest_distances_Å": {"its H to an inhibitor's H": 2.18}, "height_of_its_Hf_above_the_undisturbed_layer's_highest_heavy_atom_Å": 3.2, "bader_charge_of_the_bound_molecule_e": 0.01, "binding_energy_eV": {"r²SCAN+rVV10": -0.61, "rev-vdW-DF2": -0.34, "optB88-vdW": -0.59, "spread": "0.27 eV (44%)"}, "vibrations": "estimated", "desorption": {"log10_rate_constant_per_second": {"r²SCAN+rVV10": ["at once", "at once", "at once"], "rev-vdW-DF2": ["at once", "at once", "at once"], "optB88-vdW": ["at once", "at once", "at once"]}}}, "fastest_reaction_by_r²SCAN+rVV10_at_250_C": {"equation": "HfCp(NMe₂)₃ → C₁₁H₂₂HfN₃* + H*, by C–H scission", "doubts": ["Some of these results are doubtful; see the notes after them."], "sort": "scission of one of its C–H bonds", "lengths_at_its_top_Å": {"C–H, parting": 1.81}, "barrier_eV": {"r²SCAN+rVV10": 0.89, "rev-vdW-DF2": 0.89, "optB88-vdW": 0.83, "spread": "0.06 eV (7%)"}, "top_eV": {"r²SCAN+rVV10": 0.28, "rev-vdW-DF2": 0.55, "optB88-vdW": 0.25, "spread": "0.30 eV (107%)"}, "reaction_energy_eV": {"r²SCAN+rVV10": -0.1, "rev-vdW-DF2": 0.11, "optB88-vdW": -0.2, "spread": "0.31 eV (310%)"}, "vibrations": "estimated", "log10_prefactor_per_second_at_250_C": 11.0, "notes_on_the_results": {"doubts": ["By r²SCAN+rVV10 at 250 °C its H could return within a second, so its rate holds only if that H is carried off.", "Its product has a HfC₁₁H₂₂N₃ with no bond to the face or the layer. Whether that would stay wasn't calculated."]}}, "log10_rate_of_the_fastest_reaction_per_site_per_second": {"r²SCAN+rVV10": [-6.0, -5.7, -5.4], "rev-vdW-DF2": [-9.3, -8.3, -7.7], "optB88-vdW": [-5.6, -5.4, -5.2], "spread": [3.7, 2.9, 2.5]}}}, "comparison": {"about": "These are calculated steps on ideal slabs, and no forecast of whether or where a film grows, even where the methods agree. A rule that we built on such steps called 22 of 50 published cases of selective deposition rightly (44%), where always saying “no selectivity” gets 25. What follows comes from the same states as the rates above. The precursor's uptake is how often an empty site gains it for at least a second. Where the bound molecule stays that long, every collision is assumed to count, less any that a calculated saddle before that state turns back. Otherwise it's the collisions times the chance of its likeliest reaction that leaves its central atom there. It has a range where a product can fall back or carry that atom off, or where the whole molecule, if it ignored its neighbours, would fill most sites but leaves within a second, as the further step that uses that state up takes a second or no time. Where r²SCAN+rVV10 has a by-product leave within that second, its calculated exit is the further step, and gives no range. By our own criterion the inhibitor stays where a lone molecule takes the layer's form within 100 s at 100 Pa, and then can't return to the gas within a second. A form that loses an H to a metal, or an acidic one to a bare metallic nitride's N or a metal's adsorbed O (whose hop to the metal is assumed), stays instead unless it's over 0.2 eV uphill in free energy, with that H adsorbed or gone as H₂ at 0.1 Pa, and always where we lack the H's energy. The layer is then taken to be complete, unless heat removes one of its molecules, or takes one over the top of a scission on a metal (other than a β hydrogen's), within a second, which may only thin it, and the precursor then has no rate. Nor has it where a form that wouldn't last crosses such a top, or loses one of two fragments other than H, sooner than it returns to the gas. Otherwise, where no form stays the surface is taken to be clean, though a few molecules may still break there, and where only another form does, whose layer wasn't calculated, the precursor has no rate. A layer is full by our own cut-off on what a further molecule gains, and a missing molecule's site is as it was before the inhibitor came. Further bonds, cross-links and reactions of a molecule's leftover ligands are left out, and only a few sorts of loss were searched. A form that has given off a by-product is assumed not to return, though on a hydroxylated oxide it might, by taking a neighbouring OH's proton.", "the_inhibitor's_fate": {"W(110)": {"r²SCAN+rVV10": ["thins or decomposes", "thins or decomposes", "thins or decomposes"], "rev-vdW-DF2": ["thins or decomposes", "thins or decomposes", "thins or decomposes"], "optB88-vdW": ["thins or decomposes", "thins or decomposes", "thins or decomposes"]}, "SiO₂": {"r²SCAN+rVV10": ["reacts too slowly to stay", "reacts too slowly to stay", "reacts too slowly to stay"], "rev-vdW-DF2": ["reacts too slowly to stay", "reacts too slowly to stay", "reacts too slowly to stay"], "optB88-vdW": ["reacts too slowly to stay", "reacts too slowly to stay", "reacts too slowly to stay"], "HSE06-D3(BJ)": ["reacts too slowly to stay", "reacts too slowly to stay", "reacts too slowly to stay"], "ωB97M-V": ["reacts too slowly to stay", "reacts too slowly to stay", "reacts too slowly to stay"]}}, "log10_of_the_precursor's_uptake_on_W(110)_over_that_on_SiO₂": {"without the inhibitor": {"r²SCAN+rVV10": [0.0, 0.0, 0.0], "rev-vdW-DF2": [0.0, 0.0, 0.0], "optB88-vdW": [0.0, 0.0, 0.0], "spread": [0.0, 0.0, 0.0]}}, "at_250_C": {"the inhibitor": "By r²SCAN+rVV10, on W(110) the inhibitor thins or decomposes, and on SiO₂ it reacts too slowly to stay. On W(110) heat breaks up a better-held molecule of the layer in very roughly 10^-9 s (C₂H₅S* → C₂H₅* + S*, -0.4 eV), though its fragments may rejoin. What that leaves can differ from the calculated gap.", "without the inhibitor": "By r²SCAN+rVV10, on W(110) the precursor binds by 4.5 eV and stays, and is assumed to be taken up at every collision, which is an upper limit, as any barrier on its way in is left out. On W(110) its bound state already has a bond far longer than in the gas, and so is partly reacted. On SiO₂ the precursor is taken up by reacting (O–H* + HfCp(NMe₂)₃ → O–Hf(C₅H₅)(NMe₂)₂* + HNMe₂), at about 10^4 s⁻¹. Its calculated uptake is within tenfold on the two by all 3 methods. It's over 1 s⁻¹ on both by all 3 methods."}}}